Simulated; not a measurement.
{"material": "amorphous Hf₀.₇Sn₀.₃O₂ on Si", "family": "amorphous insulators on silicon, germanium and other cubic channels", "design": {"channel": "Si", "host": "Hf", "guest": "Sn", "share": 0.3, "nitrogen": 0}, "what": "one cell of amorphous Hf₀.₇Sn₀.₃O₂", "formula": "Hf24Sn10O68", "method": "Quenched from the melt with the learned potential PET-MAD, which also gave the vibrations, and relaxed with its cell in r²SCAN (our DFT code). The gap with vibrations is from one snapshot, so its difference from the gap at rest is noisy. A gap is at Γ. It passes over one filled level for every 20 anions, and up to as many empty ones that are spread over fewer than ten atoms. The optical permittivity is from r²SCAN in VASP.", "check_against_measurements": {"summary": "This method failed its check, against internal photoemission from one group on 12 channels and photoemission from seven groups on silicon. Between channels, a change in the insulator's conduction edge over the channel's valence edge was 0.68 eV off (root mean square), where 0.5 was allowed and predicting no change gives 0.70. A change of insulator was 0.69 eV off for electrons, against 0.64, and 0.87 for holes, against 0.92. Without silica, both were about twice as far off as predicting no change. Against internal photoemission, the conduction edges of insulators other than silica lay 0.5 eV too low on silicon, on average, and 0.5 eV too high on germanium. Barriers for holes were 0.7 eV too high on average, and Al₂O₃'s and HfO₂'s on silicon 0.9 to 2.3 eV too high. Nine of the alloy channels weren't compared, SiGe among them. The channel's gap, which the barrier for electrons subtracts, is unchecked, as are the density, the permittivity and the bonds.", "properties": {}}, "caveats": ["By our own rule, a cell is partly crystallised if its cations' strongest Bragg peak is over half a perfect crystal's. Glassy ones have 0.15 to 0.4 of it, and some lie between.", "The hybrid's gaps of these glasses can miss those of real films by about 2 eV either way. Silica's is 9.9 eV against a measured 8.9 (Afanas'ev and Stesmans, 2000)."], "quench_ps": 13.8, "partly_crystallised": false, "density_g_cm3": 8.089, "optical_permittivity_zz": 3.993, "gap_ev": {"r2scan": 3.466, "hse06": 4.52, "dielectric_dependent_pbe0": 5.276, "dielectric_dependent_pbe0_with_vibrations": 5.095}, "cations": {"Hf": {"anions_around": 6.5, "median_bond_angstrom": 2.111}, "Sn": {"anions_around": 5.6, "median_bond_angstrom": 2.045}}, "largest_force_left_ev_angstrom": 0.041, "structure_from_learned_potential": {"lattice_angstrom": [[11.026, 0.0, 0.0], [0.0, 11.026, 0.0], [0.0, 0.0, 11.026]], "sites_fractional": [["Hf", 0.4152, 0.4834, 0.1471], ["O", 0.4194, 0.502, 0.9628], ["Hf", 0.3238, 0.9453, 0.8151], ["O", 0.4839, 0.6646, 0.4649], ["Sn", 0.2776, 0.4411, 0.7051], ["O", 0.9743, 0.4916, 0.9495], ["O", 0.1451, 0.818, 0.3099], ["Hf", 0.5627, 0.5304, 0.3888], ["O", 0.2565, 0.0673, 0.2126], ["O", 0.3476, 0.1004, 0.4563], ["O", 0.3531, 0.8711, 0.5141], ["Hf", 0.7765, 0.8931, 0.6599], ["O", 0.5429, 0.3942, 0.5108], ["O", 0.2149, 0.8262, 0.7345], ["O", 0.5094, 0.0505, 0.0815], ["Hf", 0.1949, 0.0494, 0.0403], ["Sn", 0.9427, 0.3577, 0.6876], ["Hf", 0.843, 0.6082, 0.8389], ["Hf", 0.4809, 0.6492, 0.8778], ["Hf", 0.1521, 0.5142, 0.9942], ["O", 0.0785, 0.9155, 0.1042], ["O", 0.4101, 0.4384, 0.326], ["O", 0.3229, 0.1197, 0.926], ["O", 0.2694, 0.356, 0.1024], ["O", 0.0872, 0.693, 0.0296], ["O", 0.6862, 0.2942, 0.658], ["O", 0.4698, 0.0217, 0.718], ["O", 0.5748, 0.2428, 0.3144], ["O", 0.9153, 0.9708, 0.312], ["Hf", 0.627, 0.4717, 0.679], ["O", 0.5683, 0.5717, 0.2047], ["Sn", 0.38, 0.7097, 0.6007], ["Sn", 0.4898, 0.9943, 0.5258], ["Hf", 0.0729, 0.9596, 0.6894], ["O", 0.8835, 0.2932, 0.5234], ["O", 0.8347, 0.5852, 0.2105], ["O", 0.9952, 0.734, 0.8214], ["Hf", 0.9087, 0.0973, 0.1723], ["Hf", 0.1977, 0.1856, 0.5627], ["O", 0.8082, 0.2622, 0.1152], ["Hf", 0.705, 0.6722, 0.103], ["O", 0.3039, 0.8813, 0.0026], ["O", 0.7168, 0.0533, 0.7298], ["Hf", 0.4208, 0.2764, 0.4233], ["O", 0.9888, 0.2065, 0.3063], ["O", 0.907, 0.943, 0.5451], ["O", 0.6362, 0.6009, 0.8186], ["O", 0.7619, 0.1058, 0.437], ["Sn", 0.576, 0.1714, 0.7431], ["Hf", 0.2101, 0.7769, 0.1345], ["O", 0.2273, 0.2788, 0.3817], ["O", 0.6676, 0.8214, 0.2099], ["O", 0.2081, 0.5844, 0.8268], ["O", 0.8835, 0.0142, 0.0113], ["O", 0.4812, 0.3153, 0.797], ["Sn", 0.1409, 0.2839, 0.2242], ["O", 0.6996, 0.5634, 0.5363], ["O", 0.7911, 0.4515, 0.7576], ["O", 0.2349, 0.0579, 0.6871], ["Hf", 0.8761, 0.4362, 0.0988], ["Hf", 0.9787, 0.8519, 0.9582], ["O", 0.4355, 0.7868, 0.7621], ["O", 0.81, 0.7687, 0.3952], ["O", 0.7313, 0.0597, 0.2045], ["O", 0.0518, 0.4308, 0.1604], ["O", 0.7499, 0.5242, 0.0021], ["O", 0.9983, 0.63, 0.4318], ["O", 0.2324, 0.366, 0.8695], ["Hf", 0.9429, 0.115, 0.4614], ["O", 0.737, 0.428, 0.3577], ["Hf", 0.8257, 0.1128, 0.8696], ["Hf", 0.2662, 0.9577, 0.3566], ["O", 0.9261, 0.2477, 0.8274], ["Hf", 0.6985, 0.2735, 0.4695], ["O", 0.2737, 0.6005, 0.128], ["Hf", 0.1029, 0.667, 0.6935], ["O", 0.0702, 0.1762, 0.0879], ["O", 0.0253, 0.1331, 0.6256], ["O", 0.8233, 0.7521, 0.9861], ["Sn", 0.3794, 0.2935, 0.9469], ["O", 0.5027, 0.3168, 0.0831], ["O", 0.5346, 0.9705, 0.3411], ["Sn", 0.6223, 0.1865, 0.13], ["O", 0.6607, 0.1718, 0.9233], ["O", 0.5393, 0.7471, 0.0239], ["O", 0.4406, 0.5459, 0.7057], ["O", 0.9105, 0.9531, 0.7901], ["O", 0.5488, 0.1657, 0.5423], ["O", 0.9789, 0.5384, 0.6952], ["O", 0.3603, 0.8313, 0.2382], ["Hf", 0.7196, 0.9332, 0.3528], ["O", 0.2417, 0.5919, 0.5877], ["O", 0.3388, 0.3051, 0.5927], ["Hf", 0.9935, 0.8156, 0.415], ["O", 0.0734, 0.8067, 0.576], ["O", 0.1199, 0.9766, 0.8774], ["O", 0.1204, 0.0294, 0.449], ["Sn", 0.5065, 0.8928, 0.1574], ["O", 0.7884, 0.7313, 0.714], ["O", 0.1233, 0.3449, 0.6414], ["Sn", 0.8343, 0.5795, 0.4012], ["O", 0.6451, 0.8991, 0.533]]}, "structure_after_r2scan": {"lattice_angstrom": [[11.435, 0.06, 0.26], [0.06, 10.768, 0.06], [0.26, 0.06, 10.941]], "sites_fractional": [["Hf", 0.4134, 0.483, 0.1494], ["O", 0.4244, 0.505, 0.964], ["Hf", 0.3121, 0.9419, 0.8063], ["O", 0.4911, 0.6728, 0.4635], ["Sn", 0.2799, 0.4401, 0.7097], ["O", 0.9837, 0.4894, 0.9481], ["O", 0.1465, 0.8205, 0.3108], ["Hf", 0.5643, 0.5322, 0.3847], ["O", 0.2346, 0.0839, 0.2112], ["O", 0.3513, 0.0993, 0.4468], ["O", 0.3489, 0.8679, 0.5074], ["Hf", 0.7763, 0.8967, 0.6638], ["O", 0.5429, 0.3951, 0.5118], ["O", 0.2091, 0.8229, 0.7242], ["O", 0.5066, 0.0514, 0.0952], ["Hf", 0.181, 0.0513, 0.0313], ["Sn", 0.9448, 0.3539, 0.682], ["Hf", 0.8499, 0.6041, 0.8358], ["Hf", 0.4823, 0.6556, 0.8799], ["Hf", 0.1518, 0.5088, 0.9993], ["O", 0.0772, 0.9145, 0.1049], ["O", 0.4127, 0.4448, 0.3324], ["O", 0.321, 0.1128, 0.9248], ["O", 0.272, 0.3536, 0.1061], ["O", 0.0885, 0.691, 0.0329], ["O", 0.6835, 0.2873, 0.6533], ["O", 0.457, 0.0187, 0.7065], ["O", 0.5792, 0.2474, 0.3146], ["O", 0.917, 0.9711, 0.313], ["Hf", 0.629, 0.4717, 0.6831], ["O", 0.5659, 0.5679, 0.1973], ["Sn", 0.3783, 0.7048, 0.5993], ["Sn", 0.4858, 0.9848, 0.5166], ["Hf", 0.0681, 0.9607, 0.6845], ["O", 0.8808, 0.3015, 0.5182], ["O", 0.8325, 0.5938, 0.209], ["O", 0.9978, 0.7332, 0.8195], ["Hf", 0.91, 0.1054, 0.1718], ["Hf", 0.1943, 0.1926, 0.5603], ["O", 0.8272, 0.2708, 0.1369], ["Hf", 0.7052, 0.6675, 0.0966], ["O", 0.2908, 0.8742, 0.9894], ["O", 0.6985, 0.0449, 0.7566], ["Hf", 0.422, 0.2799, 0.4267], ["O", 0.0006, 0.2033, 0.307], ["O", 0.9079, 0.946, 0.5476], ["O", 0.6328, 0.6005, 0.8223], ["O", 0.7679, 0.1098, 0.4348], ["Sn", 0.5664, 0.1623, 0.7211], ["Hf", 0.2094, 0.7757, 0.132], ["O", 0.2299, 0.2842, 0.385], ["O", 0.671, 0.8123, 0.2154], ["O", 0.2014, 0.5787, 0.8234], ["O", 0.8913, 0.0163, 0.0131], ["O", 0.4939, 0.3038, 0.807], ["Sn", 0.1492, 0.2735, 0.2256], ["O", 0.6949, 0.5657, 0.5348], ["O", 0.7904, 0.4519, 0.7478], ["O", 0.2256, 0.0596, 0.6831], ["Hf", 0.8886, 0.4402, 0.1032], ["Hf", 0.9804, 0.8479, 0.9615], ["O", 0.4255, 0.7863, 0.7583], ["O", 0.8128, 0.7717, 0.402], ["O", 0.7355, 0.058, 0.2044], ["O", 0.0584, 0.4286, 0.1621], ["O", 0.7628, 0.5183, 0.9999], ["O", 0.9918, 0.6249, 0.4214], ["O", 0.2463, 0.3619, 0.876], ["Hf", 0.9424, 0.1192, 0.4619], ["O", 0.7339, 0.4332, 0.3531], ["Hf", 0.8187, 0.1128, 0.8772], ["Hf", 0.2597, 0.9633, 0.3534], ["O", 0.9172, 0.2479, 0.8268], ["Hf", 0.6984, 0.2768, 0.464], ["O", 0.2733, 0.5996, 0.1273], ["Hf", 0.1044, 0.6623, 0.6895], ["O", 0.0668, 0.1834, 0.0792], ["O", 0.0214, 0.1458, 0.6232], ["O", 0.8252, 0.7531, 0.9826], ["Sn", 0.384, 0.2847, 0.9544], ["O", 0.4933, 0.3126, 0.0921], ["O", 0.544, 0.9628, 0.3402], ["Sn", 0.6203, 0.1838, 0.1378], ["O", 0.6807, 0.1826, 0.9636], ["O", 0.5444, 0.7532, 0.0241], ["O", 0.4403, 0.5451, 0.7078], ["O", 0.9059, 0.9564, 0.7859], ["O", 0.5475, 0.1607, 0.5333], ["O", 0.9773, 0.5378, 0.6928], ["O", 0.3552, 0.8453, 0.2283], ["Hf", 0.7257, 0.9326, 0.353], ["O", 0.2472, 0.5864, 0.5834], ["O", 0.3398, 0.3004, 0.5984], ["Hf", 0.9932, 0.8144, 0.4131], ["O", 0.0679, 0.8029, 0.5721], ["O", 0.1109, 0.9767, 0.8732], ["O", 0.1202, 0.0314, 0.4567], ["Sn", 0.5151, 0.8873, 0.166], ["O", 0.7932, 0.7307, 0.7141], ["O", 0.1265, 0.349, 0.6499], ["Sn", 0.8302, 0.5817, 0.4014], ["O", 0.6485, 0.9098, 0.5381]]}, "run_times": ["r²SCAN and HSE06 on the channel's crystal in our DFT code (8 atoms): 26 s on 16 vCPUs (Intel Xeon).", "melt, quench and vibrations of the glass with PET-MAD, 6 runs (102 atoms): 1,607 to 2,035 s each on 4 vCPUs (AMD EPYC).", "r²SCAN relaxation of the glass in our DFT code, 6 runs (102 atoms): 215 to 489 s each on 16 vCPUs (AMD EPYC, Intel Xeon).", "levels of the glass in our DFT code, once with HSE06 and twice with dielectric-dependent PBE0, 6 runs (102 atoms): 404 to 1,233 s each on 16 vCPUs (AMD EPYC, Intel Xeon).", "melt and quench of the insulator on the channel with PET-MAD, 10 runs (215 atoms): 944 to 1,228 s each on 16 vCPUs (AMD EPYC).", "r²SCAN relaxation of the stack in our DFT code, 10 runs (215 atoms): 162 to 614 s each on 16 vCPUs (AMD EPYC, Intel Xeon)."]}